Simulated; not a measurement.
{"formula": "SrO2", "space_group": "Pnma", "property": "electric field gradients and quadrupole couplings", "method": {"name": "r²SCAN", "program": "dft", "known_error": "In our tests on 74 crystals, 83 quadrupole couplings of various elements lay typically 10% from the measured ones, and within 25% four times in five, though small ones can be far off."}, "notes": ["The gradients are for atoms at rest. Vzz is the tensor's principal value of largest size. A coupling is the size of eQVzz/h, for the isotope's tabulated quadrupole moment Q (Stone, IAEA, INDC(NDS)-0833, 2021). A site's number counts its element's sites in the structure's order.", "The remaining notes are on the crystal's structure and ground state.", "The crystal's structure is within 0.1 Å of space group Immm.", "The gap in r²SCAN is typically 20 to 30% too narrow, by our tests."], "caution": "Some of these results are doubtful; see the notes after them.", "values": {"sites": {"Sr": {"Vzz_1e21_V_per_m2": -4.18, "asymmetry": 0.9, "isotope": "87Sr", "quadrupole_coupling_size_MHz": 30.8, "highest_NQR_line_MHz": 4.78}, "O1": {"Vzz_1e21_V_per_m2": 30.0, "asymmetry": 0.08, "Vzz_axis": "along c (towards a neighbouring O)", "isotope": "17O", "quadrupole_coupling_size_MHz": 18.6, "highest_NQR_line_MHz": 5.56}, "O2": {"Vzz_1e21_V_per_m2": 30.4, "asymmetry": 0.07, "Vzz_axis": "along c (towards a neighbouring O)", "isotope": "17O", "quadrupole_coupling_size_MHz": 18.8, "highest_NQR_line_MHz": 5.64}}}, "structure": {"cell": {"a": 8.462, "b": 4.895, "c": 4.402}, "sites": [["Sr", "4c", 0.125, 0.25, 0.2428], ["O", "4c", 0.3706, 0.25, 0.5742], ["O", "4c", 0.3797, 0.25, 0.9137]], "relaxed_in": "r²SCAN", "starting_structure": "a calculated one from the Alexandria database"}, "ground_state": {"method": "r²SCAN", "program": "dft", "energy_above_hull_meV_per_atom": 23, "magnetic_order": "none"}, "notes_on_the_results": {"notes": ["By Löwdin's projections, O1's p orbital along the axis of Vzz holds 1.04 electrons, and the two across it 1.82 each on average; O2's p orbital along the axis of Vzz holds 1.03 electrons, and the two across it 1.82 each on average. These counts move charge from anions to cations, so they compare only between sites with like neighbours, and to about 0.03 electron. In our tests such counts followed large changes of a gradient, but not always those of about 10%.", "Where the asymmetry is near 1, Vzz's sign and axis say little.", "The remaining notes are on the crystal's structure and ground state.", "The crystal's relaxation moved far from the starting structure.", "The crystal lies 23 meV per atom above another structure of this formula, one from OQMD in space group C2/c.", "Another structure of this formula, a measured one (COD 1010114) in space group I4/mmm, lies 13 meV per atom below the crystal."]}, "run_times": {"this_property": ["r²SCAN single point with electric field gradients (12 atoms, 216 k-points): 10 s on 4 vCPUs (AMD EPYC).", "r²SCAN single point (12 atoms, 216 k-points): 15 s on 4 vCPUs (AMD EPYC).", "Together these used 1.7 vCPU-minutes."]}}